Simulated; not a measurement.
{"title": "La dissolved in Pd₂Si", "series": ["Guests in Pd₂Si, on the Pd site", "Guests in Pd₂Si, on the Si site", "La in silicides, on a metal's site", "La in silicides, on a non-metal's site"], "method": "Plane-wave PAW DFT in our DFT code, in a neutral periodic cell of the ideal crystal, of fixed size, at 0 K, with no zero-point energy or spin–orbit coupling. The learned potential PET-OMat-S 1.0 proposed starting structures, and gives none of the values. r²SCAN relaxed them with quicker settings: a 2×2×2 k-mesh, a smearing of 0.2 eV, coarser grids, larger cores for a host's late metals, and plane waves that fade out around 390 eV. r²SCAN's energies are single points at those structures, on a 6×6×5 mesh (interpolated from a coarser one) with that cutoff at 390 eV and a search for lower electronic and magnetic states, and are extrapolated from a smearing of 0.1 eV to none. PBEsol, RPBE and optB86b-vdW gave single points on the coarse mesh, with spin only where r²SCAN has moments and with those structures stretched to each one's own lattice, and take r²SCAN's correction for the mesh.", "definitions": "A solution energy is that of putting one guest atom in the crystal, and is positive where that costs energy. The guest comes from double hexagonal close-packed La. A removed host atom goes to a reservoir at either of two limits. Each is where the host meets that pure element (face-centred cubic Pd; diamond-cubic Si) or, if that comes first, where the other element's vacancies cost nothing. Each method has its own limits, which are named as in r²SCAN. These are outer bounds, which ignore antisites, the host's other compounds and any that the guest would form. A relaxation volume is by how much the defect would swell the crystal at a fixed shape (which the bulk modulus also assumes), from the cell's pressure. The strain energy is roughly what that swelling would take off the solution energy, and hasn't been taken off. A route's highest saddle includes the making of any vacancy, and so is its activation energy in equilibrium, along its easiest direction. Routes and sites that aren't listed aren't compared, and may be lower.", "known_errors": "These solution energies haven't been checked against measurements. In compounds, activation energies were on average 51% off the measured ones, and 9 of 10 were too high. That misses our mark for the values. In tests, a final mesh 1.6 times as dense moved 9 solution energies by 0.03 eV on average (0.9% of their size, and 0.06 eV at most). Cells of twice the size moved 15 solution energies by 0.05 eV on average (1.4% of their size, and 0.19 eV at most). VASP in our DFT code's place moved 9 solution energies by 0.01 eV on average (0.3% of their size, and 0.03 eV at most).", "doubts": ["Some of these results are doubtful; see the notes after them."], "host": {"name": "Pd₂Si", "structure": "Fe₂P type", "space_group": "P-62m (189)", "r²SCAN lattice constants, Å": [6.468, 6.468, 3.505], "r²SCAN bulk modulus, GPa": 194, "supercell": "108 sites, at least 11.2 Å from their images", "formation energy, eV per atom": {"r²SCAN": -0.69, "PBEsol": -0.76, "RPBE": -0.66, "optB86b-vdW": -0.67}, "r²SCAN mean Bader charges, e": {"Pd": -0.39, "Si": 0.78}, "r²SCAN chemical potentials, in eV from the pure elements'": {"Pd-rich": {"Pd": 0.0, "Si": -2.08}, "Si-rich": {"Pd": -1.04, "Si": 0.0}}}, "sites": {"on the Pd site": {"solution energy, eV": {"against pure Pd": {"r²SCAN": 0.2, "PBEsol": 0.6, "RPBE": 0.09, "optB86b-vdW": 0.3}, "Pd-rich": {"r²SCAN": 0.2, "PBEsol": 0.6, "RPBE": 0.09, "optB86b-vdW": 0.3}, "Si-rich": {"r²SCAN": -0.84, "PBEsol": -0.55, "RPBE": -0.9, "optB86b-vdW": -0.71}}, "agreement": "r²SCAN, PBEsol, RPBE and optB86b-vdW put its value against pure Pd from 0.09 to 0.60 eV, a spread of 255% of r²SCAN's value.", "in r²SCAN": {"guest's nearest atoms' distances, Å": {"Pd": [2.82, 2.82, 2.93, 2.93, 3.09, 3.12, 3.38, 3.38, 3.44, 3.64, 3.64], "Si": [3.1, 3.14, 3.14, 3.25, 3.25, 3.54]}, "guest's Bader charge, e": 1.54, "guest's Bader volume, Å³": 18.8, "guest's moment, μB": 0.0, "relaxation volume, Å³": 22.8, "those distances in the perfect crystal, Å": {"Si": [2.55, 2.65, 2.65, 2.65, 2.65], "Pd": [2.82, 2.82, 2.85, 2.85, 2.85, 2.85]}, "guest's distance from the site, Å": 0.77, "largest move of a host atom, Å": 1.12, "strain energy of the fixed cell, eV": 0.21, "atoms around the guest (x y z from it, Å)": "Pd 1.89 -0.62 2.00; Pd 1.89 -0.62 -2.00; Pd -2.08 0.85 -1.88; Pd -2.08 0.85 1.88; Pd 2.60 1.67 0.00; Si -3.04 -0.62 0.00; Pd -1.28 2.84 0.00; Si 0.30 1.24 2.87; Si 0.30 1.24 -2.87; Si 0.39 -2.63 -1.87; Si 0.39 -2.63 1.87; Pd -2.07 -2.10 -1.66; Pd -2.07 -2.10 1.66; Pd 2.11 -2.72 0.00", "each Wyckoff site's energy over the lowest, with the quicker settings, eV": [["3f", 0.69], ["3g", 0.0]]}}, "on the Si site": {"solution energy, eV": {"against pure Si": {"r²SCAN": 0.61, "PBEsol": 1.28, "RPBE": 0.56, "optB86b-vdW": 0.78}, "Pd-rich": {"r²SCAN": -1.46, "PBEsol": -1.01, "RPBE": -1.43, "optB86b-vdW": -1.24}, "Si-rich": {"r²SCAN": 0.61, "PBEsol": 1.28, "RPBE": 0.56, "optB86b-vdW": 0.78}}, "agreement": "r²SCAN, PBEsol, RPBE and optB86b-vdW put its value against pure Si from 0.56 to 1.28 eV, a spread of 118% of r²SCAN's value.", "in r²SCAN": {"guest's nearest atoms' distances, Å": {"Pd": [2.77, 2.77, 2.78, 2.81, 2.81, 2.81, 3.34, 3.35, 3.37, 3.52, 3.52, 3.53], "Si": [3.3]}, "guest's Bader charge, e": 1.5, "guest's Bader volume, Å³": 18.7, "guest's moment, μB": 0.0, "relaxation volume, Å³": 24.9, "those distances in the perfect crystal, Å": {"Pd": [2.41, 2.41, 2.41, 2.65, 2.65, 2.65, 2.65, 2.65, 2.65]}, "guest's distance from the site, Å": 0.86, "largest move of a host atom, Å": 0.76, "strain energy of the fixed cell, eV": 0.25, "atoms around the guest (x y z from it, Å)": "Pd 1.65 -2.01 -0.97; Pd -2.57 -0.40 -0.97; Pd 0.94 2.43 -0.96; Pd -1.96 1.81 0.90; Pd 2.54 0.80 0.91; Pd -0.56 -2.61 0.90; Si 0.01 0.01 3.30; Pd -1.27 1.58 -2.66; Pd -0.71 -1.90 -2.66; Pd 2.02 0.34 -2.67", "each Wyckoff site's energy over the lowest, with the quicker settings, eV": [["2c", 0.0], ["1b", 1.37]]}}}, "compared": {"Pd-rich": {"lowest of these sites": {"r²SCAN": "Si site", "PBEsol": "Si site", "RPBE": "Si site", "optB86b-vdW": "Si site"}, "each route's highest saddle over the guest on its lowest site, eV": {"by Pd vacancies": {"r²SCAN": 4.0, "PBEsol": 4.22, "RPBE": 3.69, "optB86b-vdW": 3.96}}}, "Si-rich": {"lowest of these sites": {"r²SCAN": "Pd site", "PBEsol": "Pd site", "RPBE": "Pd site", "optB86b-vdW": "Pd site"}, "each route's highest saddle over the guest on its lowest site, or in a pair with a vacancy where that lies lower, eV": {"by Pd vacancies": {"r²SCAN": 1.43, "PBEsol": 1.57, "RPBE": 1.3, "optB86b-vdW": 1.43}}, "such a pair's depth under the lowest site, with its vacancy paid for and with no clusters, eV": {"on Pd sites": {"r²SCAN": 0.13, "PBEsol": 0.11, "RPBE": 0.12, "optB86b-vdW": 0.02}}}}, "notes_on_the_results": {"doubts": ["The route by Pd vacancies has doubts, which its own record lists."]}, "run_times": ["r²SCAN relaxation of the perfect supercell, in our DFT code (108 atoms): 83 s on 16 vCPUs (AMD EPYC).", "r²SCAN single points at the full cutoff, on the fine mesh with a search for lower electronic states, and on the coarse mesh, in our DFT code, 3 runs (108 atoms): 28 to 36 s each on one H100.", "single points in PBEsol, RPBE, optB86b-vdW, in our DFT code, 3 runs (108 atoms): 11 to 14 s each on one H100.", "relaxations of a reference crystal or molecule in each functional, in our DFT code, 8 runs (1 to 9 atoms): 5 to 43 s each on 8 vCPUs (AMD EPYC, Intel Xeon).", "a search for single sites' forms with the learned potential PET-OMat-S 1.0, which only proposes structures, 2 runs (108 atoms): 265 to 312 s each on 4 vCPUs (AMD EPYC).", "r²SCAN relaxations of one site, in our DFT code, 2 runs (108 atoms): 787 to 871 s each on 8 vCPUs (AMD EPYC 9755)."]}